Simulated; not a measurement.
{"formula": "Ca2RhPtZn", "space_group": "Imm2", "property": "relaxed structure and formation energy", "method": {"name": "r²SCAN", "program": "our DFT code", "known_error": "On alloys and other crystals with few anions or none in our tests, it missed measured formation enthalpies by 0.05 eV per atom and volumes by 1.5% on average. Its competing phases and elements may have used one too. Put on one zero, their energies agreed within 0.13 meV per atom in nine of ten, but about one magnetic run in fifty ended in another state."}, "notes": ["A learned potential took the relaxation's first steps, and DFT finished it. No distortion of lower symmetry was looked for, except any that an order of spins or orbitals brings, so the crystal may be unstable against one.", "The values with spin–orbit coupling rest on a further run, with no atom moved. All the others leave it out. In our tests on six compounds, our DFT code and VASP differed by 0.01 eV per atom on average in the coupling's effect on the formation energy.", "The hull is built from a list of measured and predicted phases of these elements, in the same method. Most of those were relaxed by a learned potential and then loosely by DFT, which in a few left the potential's cell as it was.", "In our tests the cohesive energies of 22 transition metals missed by 0.4 eV per atom on average, and a compound carries its elements' errors in proportion.", "The states at the Fermi level are averaged over about 0.1 eV.", "The formation energy is relative to fcc Ca, fcc Rh, fcc Pt and hcp Zn.", "Our list of phases has no other structure of this formula, so none was compared."], "values": {"formation_energy_eV_per_atom": -0.744, "energy_above_hull_meV_per_atom": 0, "cohesive_energy_eV_per_atom": 4.1, "band_gap_eV": 0.0, "states_at_fermi_level_per_eV_per_atom": 0.34, "unenhanced_sommerfeld_coefficient_mJ_per_K2_per_mol_of_atoms": 0.81, "density_g_per_cm3": 7.2, "volume_Å3_per_atom": 20.46, "magnetic_order": "none", "formation_energy_with_spin_orbit_eV_per_atom": -0.727, "band_gap_with_spin_orbit_eV": 0.0, "states_at_fermi_level_with_spin_orbit_per_eV_per_atom": 0.35, "dimensions_of_bonding": 3, "is_polar": true, "nearest_neighbours_Å": {"Rh–Zn": 2.52, "Pt–Zn": 2.59, "Ca–Rh": 2.99}, "neighbours": {"Ca": "3 Rh (1 at 2.99 and 2 at 3.02 Å), 3 Pt (1 at 3.00 and 2 at 3.02 Å), 4 Zn (3 at 3.31 and 1 at 3.39 Å) and 5 Ca (1 at 3.49 and 4 at 3.63 Å)", "Rh": "2 Zn at 2.52 Å, 2 Pt at 2.70 and 3.02 Å and 6 Ca (2 at 2.99 and 4 at 3.02 Å)", "Pt": "2 Zn at 2.59 Å, 2 Rh at 2.70 and 3.02 Å and 6 Ca (2 at 3.00 and 4 at 3.02 Å)", "Zn": "2 Rh at 2.52 Å, 2 Pt at 2.59 Å and 8 Ca (6 at 3.31 and 2 at 3.39 Å) [distorted icosahedron]"}, "lowest_mixture_of_other_formulas": [{"formula": "Ca2Pt2Zn", "space_group": "Immm", "share_of_atoms": 0.333, "formation_energy_eV_per_atom": -0.952, "structure_is_by_analogy": true}, {"formula": "CaRhZn", "space_group": "Imma", "share_of_atoms": 0.3, "formation_energy_eV_per_atom": -0.511, "structure_is_from": "Alexandria"}, {"formula": "Ca2Rh3Zn", "space_group": "R-3m", "share_of_atoms": 0.2, "formation_energy_eV_per_atom": -0.503, "structure_is_from": "Alexandria"}, {"formula": "Ca3Pt2", "space_group": "R-3", "share_of_atoms": 0.167, "formation_energy_eV_per_atom": -0.911, "structure_is_from": "the Materials Project"}], "energy_above_that_mixture_meV_per_atom": -21}, "structure": {"cell": {"a": 4.125, "b": 8.666, "c": 5.723}, "sites": [["Ca", "4d", 0, 0.2987, 0], ["Rh", "2a", 0, 0, 0.2629], ["Pt", "2a", 0, 0, 0.7347], ["Zn", "2b", 0, 0.5, 0.5088]], "relaxed_in": "r²SCAN", "before_relaxation": {"source": "a calculated one from the Open Quantum Materials Database", "space_group": "Imm2", "cell": {"a": 4.197, "b": 8.709, "c": 5.729}, "sites": [["Ca", "4d", 0, 0.2989, 0], ["Rh", "2a", 0, 0, 0.2631], ["Pt", "2a", 0, 0, 0.7341], ["Zn", "2b", 0, 0.5, 0.5085]]}}, "notes_on_the_results": {"notes": ["The relaxed crystal is itself among the listed phases, one from OQMD.", "No lower state came from starting with parallel or opposed spins."]}, "run_times": {"relaxation_and_ground_state": ["The learned potential PET-MAD, first guess at the structure, which DFT may not use (5 atoms): 13 s on 4 vCPUs (AMD EPYC).", "Our DFT code, r²SCAN single point, 8 runs: from 8 s (5 atoms, 288 k-points, light settings) to 44 s (10 atoms, 144 k-points, spin-polarised, light settings) on 4 vCPUs (AMD EPYC), summing to 2.3 min.", "Our DFT code, r²SCAN single point, 3 runs (10 atoms, spin-polarised, light settings): from 13 s (144 k-points) to 16 s (180 k-points) on 16 vCPUs (AMD EPYC), summing to 44 s.", "Our DFT code, r²SCAN relaxation (5 atoms, 432 k-points, 5 steps): 31 s on 4 vCPUs (AMD EPYC).", "Our DFT code, r²SCAN single point with band energies (5 atoms, 576 k-points, bands at 331 k-points): 40 s on 4 vCPUs (AMD EPYC).", "Our DFT code, r²SCAN single point with density of states (5 atoms, 256 k-points, 2,048-point k-mesh for the density of states): 19 s on 4 vCPUs (AMD EPYC).", "Our DFT code, r²SCAN+SOC single point with density of states (5 atoms, 256 k-points, 2,048-point k-mesh for the density of states): 20 s on 16 vCPUs (AMD EPYC).", "Together these used 33 vCPU-minutes."]}}